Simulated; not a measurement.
{"formula": "RbAgBe2F6", "space_group": "C2/c", "property": "spin–orbit splittings at the band edges", "method": {"name": "r²SCAN with spin–orbit coupling", "program": "dft", "known_error": "In our tests on 11 semiconductors with no atom heavier than tellurium, r²SCAN's split-off energies were typically 5% under the measured ones (in Carrier and Wei, arXiv:cond-mat/0403409), while its gaps are usually too narrow, and its spin splittings have had only one test against measurement (Sakano et al., arXiv:1205.3005)."}, "notes": ["The bands, and so the gap, were made self-consistent with spin–orbit coupling, with no atom moved.", "The crystal has an inversion, which with time reversal keeps every level twofold, so no band's spins are split.", "Coordinates of k are in the reciprocal axes of the conventional cell.", "The remaining notes are on the crystal's structure and ground state.", "r²SCAN puts Cu's and Ag's filled d levels too high, so such a compound's gap is typically 1 to 2 eV too narrow, and can close."], "values": {"r²SCAN_gap_without_the_coupling_eV": 3.71, "r²SCAN_gap_with_the_coupling_eV": 3.61, "valence_top_at": "zone-boundary point k = (0, 1, 0)", "conduction_bottom_at": "Γ", "valence_spin_splitting_meV": 0, "valence_spin_splitting_coefficient_α_eV_Å": 0, "conduction_spin_splitting_meV": 0, "conduction_spin_splitting_coefficient_α_eV_Å": 0}, "structure": {"cell": {"a": 10.26, "b": 10.534, "c": 5.03, "beta": 94.84}, "sites": [["Rb", "4e", 0, 0.1857, 0.25], ["Ag", "4e", 0, 0.6033, 0.25], ["Be", "8f", 0.2188, 0.0818, 0.7812], ["F", "8f", 0.1329, 0.4134, 0.1953], ["F", "8f", 0.148, 0.2076, 0.7588], ["F", "8f", 0.17, 0.0034, 0.0268]], "relaxed_in": "r²SCAN", "starting_structure": "a calculated one from the Alexandria database"}, "ground_state": {"method": "r²SCAN", "program": "dft", "energy_above_hull_meV_per_atom": 13, "magnetic_order": "none"}, "notes_on_the_results": {"notes": ["Without the coupling, the valence edge at the zone-boundary point k = (0, 1, 0) has three levels within 124 meV. With it, the second pair of levels there lies 81 meV lower than the first, and the third 174 meV lower. The closest fit to one threefold level has a split-off energy of 103 meV. That doesn't count as a value, since without the coupling another level lies only 59 meV beyond them, and may be among those pairs.", "Without the coupling, the conduction edge isn't a threefold level that lies clear of the other bands, so it gets no split-off energy."]}, "run_times": {"this_property": ["r²SCAN+SOC single point with band energies (20 atoms, 30 k-points, with a search for the band edges over many further k-points): 26 s on 16 vCPUs (AMD EPYC)."]}}